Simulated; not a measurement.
{"formula": "Mg4Zn3", "space_group": "P6/mmm", "property": "plasma frequency and Fermi velocity", "method": {"name": "r²SCAN", "program": "The DFT code and BoltzTraP2 26.3.1", "known_error": "In our tests on 28 metals, its plasma frequencies missed the measured ones by 13% in the median and were mostly too high, most of all in the magnets Fe and FeSn, at 1.7 and 2.6 times the measured."}, "notes": ["BoltzTraP2 interpolated the bands from 333 irreducible k-points. The sums over the Fermi surface are at 300 K, without spin–orbit coupling. The plasma frequency is Drude's, unscreened. All electrons are taken to have one mean free path λ, which isn't calculated. Correlations that make electrons heavier are left out."], "structure": {"cell": {"a": 5.134, "c": 5.612}, "sites": [["Mg", "2c", "1/3", "2/3", 0], ["Mg", "2e", 0, 0, 0.2497], ["Zn", "3g", 0.5, 0, 0.5]], "relaxed_in": "r²SCAN", "starting_structure": "a calculated one from the Alexandria database"}, "values": {"plasma_frequency_eV": 6.49, "rms_fermi_velocity_1e5_m_per_s": 9.53, "resistivity_times_mean_free_path_1e-16_ohm_m2": 12.2, "lowest_plasma_frequency_eV": 6.44, "highest_plasma_frequency_eV": 6.52, "resistivity_times_mean_free_path_along_best_axis_1e-16_ohm_m2": 12.2, "resistivity_times_mean_free_path_along_worst_axis_1e-16_ohm_m2": 12.4}, "ground_state": {"method": "r²SCAN", "program": "dft", "energy_above_hull_meV_per_atom": 33, "magnetic_order": "none"}, "notes_on_the_results": {"notes": ["The plasma frequency is 6.52 eV in the ab plane and 6.44 along c, with a root mean square of 6.49. On their own k-mesh, these sums have 0.32 states per eV and atom at the Fermi level.", "The resistivity times λ is 12.2 × 10⁻¹⁶ Ω m² in the ab plane and 12.4 along c, with a harmonic mean of 12.2."]}, "run_times": {"this_property": ["r²SCAN single point with band energies, 2 runs (7 atoms, 448 k-points): 10 s (bands at 60 k-points) and 11 s (bands at 147 k-points) on 4 vCPUs (AMD EPYC).", "r²SCAN single point with band energies, 3 runs (7 atoms, 448 k-points): from 6 s (bands at 333 k-points) to 9 s (bands at 320 k-points) on 16 vCPUs (AMD EPYC), summing to 24 s.", "BoltzTraP2, band interpolation and Boltzmann transport, 3 runs (7 atoms, 4 bands): from 9 s (60 irreducible k-points) to 10 s (333 irreducible k-points) on 4 vCPUs (AMD EPYC), summing to 29 s.", "Together these used 9.7 vCPU-minutes."]}}